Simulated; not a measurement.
{"formula": "TiNb5Sn2", "space_group": "P-4m2", "property": "magnetic ordering temperature, exchange couplings and magnons", "method": {"name": "r²SCAN linear response, with a classical Monte Carlo", "program": "The DFT code and UppASD 6.0.2"}, "notes": ["The spins are turned slightly, with all the electrons free to relax, and the energy is mapped on E = −Σ J e·e over pairs of unit vectors, so a positive J favours parallel spins.", "The Curie–Weiss temperature is much rougher than an ordering temperature, and can have the wrong sign where couplings compete.", "A coupling's neighbours are the number of such pairs that an atom of its first site has, on average.", "The values leave out spin–orbit coupling."], "caution": "Some of these results are doubtful; see the notes after them.", "structure": {"cell": {"a": 5.273, "c": 5.336}, "sites": [["Ti", "1a", 0, 0, 0], ["Nb", "1d", 0, 0, 0.5], ["Nb", "4k", 0.246, 0.5, 0.2584], ["Sn", "2g", 0, 0.5, 0.7574]], "relaxed_in": "r²SCAN", "starting_structure": "a calculated one from the Open Quantum Materials Database"}, "values": {"neel_temperature_K": 45, "mean_field_temperature_K": 59, "curie_weiss_temperature_K": -32, "model_keeps_the_order": true, "magnon_bandwidth_meV": 26, "mean_spins_with_what_they_induce_μB": {"Ti": 1.28}, "chief_couplings": [{"pair": "Ti–Ti", "distance_Å": 5.27, "neighbours": 4, "spins": "opposed", "J_meV": -2.0}, {"pair": "Ti–Ti", "distance_Å": 5.34, "neighbours": 2, "spins": "opposed", "J_meV": -2.43}, {"pair": "Ti–Ti", "distance_Å": 7.46, "neighbours": 4, "spins": "parallel", "J_meV": 0.58}, {"pair": "Ti–Ti", "distance_Å": 7.5, "neighbours": 8, "spins": "parallel", "J_meV": -0.21}, {"pair": "Ti–Ti", "distance_Å": 10.55, "neighbours": 4, "spins": "parallel", "J_meV": 0.33}, {"pair": "Ti–Ti", "distance_Å": 10.67, "neighbours": 2, "spins": "parallel", "J_meV": -0.43}]}, "ground_state": {"method": "r²SCAN", "program": "dft", "energy_above_hull_meV_per_atom": 23, "magnetic_order": "antiferromagnetic"}, "notes_on_the_results": {"notes": ["In this calculation it is a metal.", "All of one atom's couplings add up to: Ti +15.2 meV. In such a sum each counts as positive where it favours this order. The model fades them out between 12 and 24 Å, and each sum is of the faded ones, though the chief couplings are given whole. In the model, parallel spins lie 12 meV per spin above this order, with the structure held.", "In the model this order is stable against every small turn, so no spiral, canting or other order lies lower.", "The magnons are from linear spin-wave theory without anisotropy, and long waves travel at 15 km/s in the fastest direction. The long waves' speed in the slowest direction couldn't be settled. But the long waves depend too much on distant couplings for that to be given as a value. The higher magnons would be broadened by the electrons' spin flips.", "The response is on a k-mesh of 343 points, with a smearing of 0.1 eV.", "A metal's distant couplings converge slowly. In our test on 142 metals of up to 16 atoms, by the force theorem, a k-mesh 1.5 times as fine, with the couplings faded out by 36 Å, changed the mean-field temperature by a median 1%. It changed those stiffnesses and magnon speeds that we would give as values by a median 3%, and one in ten by over 14%, and it reversed the order's stability against small turns in 9 of the metals.", "The remaining notes are on the crystal's structure and ground state.", "DFT often gives a metal weak moments that the real one lacks, so this one's may not be real."]}, "run_times": {"this_property": ["r²SCAN single point (16 atoms, 75 k-points, spin-polarised, light settings): 27 s on 4 vCPUs (AMD EPYC).", "r²SCAN single point with exchange couplings (16 atoms, 7×7×7 k-mesh, spin-polarised): 25 min on 16 vCPUs (Intel Xeon).", "UppASD, classical Heisenberg Monte Carlo temperature scan with the model's ground state and spin waves (2 spins and 388 couplings per cell, supercells of some thousands of spins): 3.6 min on 2 vCPUs (AMD EPYC).", "Together these used 6.8 vCPU-hours."]}}